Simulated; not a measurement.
{"formula": "C4H6ON2S2", "space_group": "P-1", "property": "Bader charges", "method": {"name": "r²SCAN+rVV10, with Bader's analysis of the density", "program": "our DFT code", "known_error": "In our tests on over 100 crystals, our DFT code's and VASP's mean charges of an element differed by 0.01 e in the median, and by about 0.3 e at most, in perchlorates, where our DFT code's match a calculation with all the electrons."}, "notes": ["Sites are numbered by element in the order of the structure's list, and are given only where an element's atoms differ by 0.05 e or more.", "A Bader charge is not an oxidation state: in a salt it's usually smaller, and in an alloy it also counts how the atoms share the space.", "Our own script averages the atoms' charges, and gives any maximum of the density on a bond between two like atoms of a non-metal or metalloid to those atoms.", "The remaining notes are on the crystal's structure and ground state.", "In a crystal of molecules, the gap in r²SCAN+rVV10 was typically 35 to 45% narrower than by G₀W₀ in our tests."], "values": {"mean_charges_e": {"C": 0.43, "H": 0.12, "O": -1.15, "N": -0.82, "S": 0.18}, "charges_of_unlike_sites_e": {"C1": 1.24, "C2": 0.1, "C3": 0.4, "C4": -0.01, "H1": 0.07, "H2": 0.05, "H3": 0.49, "H4": 0.04, "H5": 0.04, "H6": 0.01, "N1": -0.77, "N2": -0.87, "S1": 0.34, "S2": 0.02}, "mean_basin_volumes_Å3": {"C": 8.4, "H": 5.9, "O": 14.3, "N": 13.6, "S": 27.7}}, "structure": {"cell": {"a": 5.78, "b": 8.06, "c": 8.756, "alpha": 115.68, "beta": 92.79, "gamma": 110.54}, "sites": [["C", "2i", 0.0814, 0.4597, 0.2566], ["C", "2i", 0.1675, 0.3584, 0.7669], ["C", "2i", 0.2137, 0.199, 0.1993], ["C", "2i", 0.3985, 0.1605, 0.2911], ["H", "2i", 0.0172, 0.0989, 0.1802], ["H", "2i", 0.2475, 0.186, 0.0737], ["H", "2i", 0.3767, 0.6158, 1.0051], ["H", "2i", 0.3576, 0.1727, 0.4151], ["H", "2i", 0.3811, 0.0073, 0.2078], ["H", "2i", 0.4064, 0.7337, 0.6851], ["O", "2i", 0.2454, 0.4068, 0.3108], ["N", "2i", 0.095, 0.652, 0.8873], ["N", "2i", 0.2298, 0.546, 0.896], ["S", "2i", 0.0918, 0.7001, 0.3875], ["S", "2i", 0.3065, 0.2037, 0.7523]], "relaxed_in": "r²SCAN+rVV10", "starting_structure": "a measured one from the Crystallography Open Database"}, "ground_state": {"method": "r²SCAN+rVV10", "program": "our DFT code", "energy_above_hull_meV_per_atom": 267, "magnetic_order": "none"}, "notes_on_the_results": {"notes": ["The remaining notes are on the crystal's structure and ground state.", "Its volume ends 7% smaller than in the measured structure from which it began. The calculation leaves out thermal and zero-point expansion."]}, "run_times": {"this_property": ["Our DFT code, r²SCAN+rVV10 single point with Bader charges (30 atoms, 150 k-points): 21 s on 16 vCPUs (AMD EPYC)."]}}